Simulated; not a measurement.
{"formula": "CdZn4Se4S", "space_group": "Imm2", "property": "electric field gradients and quadrupole couplings", "method": {"name": "r²SCAN", "program": "dft", "known_error": "In our tests on 74 crystals, 83 quadrupole couplings of various elements lay typically 10% from the measured ones, and within 25% four times in five, though small ones can be far off."}, "notes": ["The gradients are for atoms at rest. Vzz is the tensor's principal value of largest size. A coupling is the size of eQVzz/h, for the isotope's tabulated quadrupole moment Q (Stone, IAEA, INDC(NDS)-0833, 2021). A site's number counts its element's sites in the structure's order.", "The remaining notes are on the crystal's structure and ground state.", "The gap in r²SCAN is typically 20 to 30% too narrow, by our tests."], "caution": "Some of these results are doubtful; see the notes after them.", "structure": {"cell": {"a": 4.029, "b": 20.111, "c": 5.722}, "sites": [["Cd", "2a", 0, 0, 0], ["Zn", "4d", 0, 0.203, 0.0214], ["Zn", "4d", 0, 0.4007, 0.0199], ["Se", "4d", 0, 0.1049, 0.276], ["Se", "4d", 0, 0.3016, 0.2744], ["S", "2b", 0, 0.5, 0.2311]], "relaxed_in": "r²SCAN", "starting_structure": "a calculated one from the Materials Project"}, "values": {"sites": {"Cd": {"Vzz_1e21_V_per_m2": -2.01, "asymmetry": 0.51}, "Zn1": {"Vzz_1e21_V_per_m2": -0.4, "asymmetry": 0.04, "Vzz_axis": "at 20° to its shortest bond (to Se)", "isotope": "67Zn", "quadrupole_coupling_size_MHz": 1.19, "highest_NQR_line_MHz": 0.356}, "Zn2": {"Vzz_1e21_V_per_m2": -0.95, "asymmetry": 0.9, "Vzz_axis": "towards a neighbouring S", "isotope": "67Zn", "quadrupole_coupling_size_MHz": 2.79, "highest_NQR_line_MHz": 0.752}, "Se1": {"Vzz_1e21_V_per_m2": -0.98, "asymmetry": 0.13}, "Se2": {"Vzz_1e21_V_per_m2": -0.51, "asymmetry": 0.06}, "S": {"Vzz_1e21_V_per_m2": 1.43, "asymmetry": 0.73, "isotope": "33S", "quadrupole_coupling_size_MHz": 2.4, "highest_NQR_line_MHz": 1.3}}}, "ground_state": {"method": "r²SCAN", "program": "dft", "energy_above_hull_meV_per_atom": 13, "magnetic_order": "none"}, "notes_on_the_results": {"notes": ["Where the asymmetry is near 1, Vzz's sign and axis say little."]}, "run_times": {"this_property": ["r²SCAN single point with electric field gradients (10 atoms, 160 k-points): 15 s on 4 vCPUs (AMD EPYC)."]}}